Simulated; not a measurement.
{"series": "Core levels after adsorption of the carboxylic acids, RCOOH, on amorphous Al₂O₃ with 7.2 OH per nm²", "what_changes": "the group R", "about": "These values are gathered from the members' own records, and the series may have further members that aren't given here. A pair of members is compared in the methods that have both. The methods disagree on it if two put it in opposite orders, each by more than any stated margin, and it's otherwise too close to tell if one is within that margin. Signs are counted likewise. A percentage is null where the mean size is within the margin. Agreement between methods doesn't show that they're right.", "quantities": [{"quantity": "O 1s binding energy from the clean face's vacuum level, in eV", "methods_and_checks": ["Plane-wave PAW DFT in VASP 6.6.1, as the difference of total energies with and without a core hole, corrected on a surface for the hole's periodic images. Each functional takes the same structure, which r²SCAN+rVV10 in our DFT code relaxed, mostly from a learned potential's proposal. Each element's binding energies are tied to one measured line, so the functionals' agreement on their size shows little, and it's their changes between members that test them. The runs have a frozen core, and on our test molecules r²SCAN's 2p shifts of Al, Si, P and S were on average 6 to 7% larger than all-electron PySCF's, by up to 0.6 eV, and some metals' were off by as large a share or more. A small shift whose initial- and final-state parts nearly cancel can be off by a larger one. A member with unlike atoms of an element gives the sort that its note names. Unless the quantity names an element, that atom can be of another element from one member to the next, as the one that binds comes first. Outside metals each face has its own zero, its vacuum level, so a change of binding energy between faces includes that of their potentials, and spectra wouldn't show it as it stands. Members can differ in their site and coverage, and their own records have the known errors."], "members": [{"member": "HCOOH", "note": "1s of O in HCOOH, bonded to C, and to Al of the surface", "r²SCAN": 538.88, "HSE06": 538.88, "PBEsol": 538.85}, {"member": "AcOH", "note": "1s of O in AcOH, bonded to C, and to Al of the surface", "r²SCAN": 538.15, "HSE06": 538.16, "PBEsol": 538.13}, {"member": "EtCOOH", "note": "1s of O in EtCOOH, bonded to C, and to Al of the surface", "r²SCAN": 538.13, "HSE06": 538.12, "PBEsol": 538.1}, {"member": "tBuCOOH", "note": "1s of O in tBuCOOH, bonded to C, and to Al of the surface", "r²SCAN": 538.31, "HSE06": 538.33, "PBEsol": 538.29}, {"member": "CF3COOH", "note": "1s of O in CF3COOH (which has no bond to the surface), bonded to C; its sort is unchecked against measurements", "r²SCAN": 537.76, "HSE06": 537.72, "PBEsol": 537.72}], "agreement": {"margin": 0.1, "all methods": {"on_each_member's_sign": {"agree": 5, "disagree": 0}, "on_each_pair's_order": {"agree": 9, "disagree": 0, "too_close_to_tell": 1}}, "HSE06 against r²SCAN": {"on_each_member's_sign": {"agree": 5, "disagree": 0}, "on_each_pair's_order": {"agree": 9, "disagree": 0, "too_close_to_tell": 1}, "mean_difference": -0.004, "mean_absolute_difference_as_percent_of_the_mean_size": 0.0, "mean_absolute_difference_in_changes_between_members_as_percent_of_their_mean_size": 5.8}, "PBEsol against r²SCAN": {"on_each_member's_sign": {"agree": 5, "disagree": 0}, "on_each_pair's_order": {"agree": 9, "disagree": 0, "too_close_to_tell": 1}, "mean_difference": -0.028, "mean_absolute_difference_as_percent_of_the_mean_size": 0.0, "mean_absolute_difference_in_changes_between_members_as_percent_of_their_mean_size": 2.1}}}, {"quantity": "shift of the named atom's line from the free molecule's, in eV", "methods_and_checks": ["Plane-wave PAW DFT in VASP 6.6.1, as the difference of total energies with and without a core hole, corrected on a surface for the hole's periodic images. Each functional takes the same structure, which r²SCAN+rVV10 in our DFT code relaxed, mostly from a learned potential's proposal. Each element's binding energies are tied to one measured line, so the functionals' agreement on their size shows little, and it's their changes between members that test them. The runs have a frozen core, and on our test molecules r²SCAN's 2p shifts of Al, Si, P and S were on average 6 to 7% larger than all-electron PySCF's, by up to 0.6 eV, and some metals' were off by as large a share or more. A small shift whose initial- and final-state parts nearly cancel can be off by a larger one. A member with unlike atoms of an element gives the sort that its note names. Unless the quantity names an element, that atom can be of another element from one member to the next, as the one that binds comes first. Outside metals each face has its own zero, its vacuum level, so a change of binding energy between faces includes that of their potentials, and spectra wouldn't show it as it stands. Members can differ in their site and coverage, and their own records have the known errors."], "members": [{"member": "HCOOH", "note": "1s of O in HCOOH, bonded to C, and to Al of the surface; counted from free HCOOH's O bonded to C", "r²SCAN": 0.0, "HSE06": 0.01, "PBEsol": -0.11}, {"member": "AcOH", "note": "1s of O in AcOH, bonded to C, and to Al of the surface; counted from free AcOH's O bonded to C", "r²SCAN": -0.04, "HSE06": -0.04, "PBEsol": -0.13}, {"member": "EtCOOH", "note": "1s of O in EtCOOH, bonded to C, and to Al of the surface; counted from free EtCOOH's O bonded to C", "r²SCAN": 0.07, "HSE06": 0.07, "PBEsol": -0.02}, {"member": "tBuCOOH", "note": "1s of O in tBuCOOH, bonded to C, and to Al of the surface; counted from free tBuCOOH's O bonded to C", "r²SCAN": 0.47, "HSE06": 0.49, "PBEsol": 0.38}, {"member": "CF3COOH", "note": "1s of F in CF3COOH (which has no bond to the surface), bonded to C; counted from free CF3COOH's F bonded to C; its sort is unchecked against measurements", "r²SCAN": -0.99, "HSE06": -0.99, "PBEsol": -1.06}], "agreement": {"margin": 0.1, "all methods": {"on_each_member's_sign": {"agree": 2, "disagree": 0, "too_close_to_tell": 3}, "on_each_pair's_order": {"agree": 8, "disagree": 0, "too_close_to_tell": 2}}, "HSE06 against r²SCAN": {"on_each_member's_sign": {"agree": 2, "disagree": 0, "too_close_to_tell": 3}, "on_each_pair's_order": {"agree": 8, "disagree": 0, "too_close_to_tell": 2}, "mean_difference": 0.006, "mean_absolute_difference_as_percent_of_the_mean_size": 1.9, "mean_absolute_difference_in_changes_between_members_as_percent_of_their_mean_size": 1.7}, "PBEsol against r²SCAN": {"on_each_member's_sign": {"agree": 2, "disagree": 0, "too_close_to_tell": 3}, "on_each_pair's_order": {"agree": 8, "disagree": 0, "too_close_to_tell": 2}, "mean_difference": -0.09, "mean_absolute_difference_as_percent_of_the_mean_size": 28.7, "mean_absolute_difference_in_changes_between_members_as_percent_of_their_mean_size": 2.6}}}, {"quantity": "C 1s binding energy from the clean face's vacuum level, in eV", "methods_and_checks": ["Plane-wave PAW DFT in VASP 6.6.1, as the difference of total energies with and without a core hole, corrected on a surface for the hole's periodic images. Each functional takes the same structure, which r²SCAN+rVV10 in our DFT code relaxed, mostly from a learned potential's proposal. Each element's binding energies are tied to one measured line, so the functionals' agreement on their size shows little, and it's their changes between members that test them. The runs have a frozen core, and on our test molecules r²SCAN's 2p shifts of Al, Si, P and S were on average 6 to 7% larger than all-electron PySCF's, by up to 0.6 eV, and some metals' were off by as large a share or more. A small shift whose initial- and final-state parts nearly cancel can be off by a larger one. A member with unlike atoms of an element gives the sort that its note names. Unless the quantity names an element, that atom can be of another element from one member to the next, as the one that binds comes first. Outside metals each face has its own zero, its vacuum level, so a change of binding energy between faces includes that of their potentials, and spectra wouldn't show it as it stands. Members can differ in their site and coverage, and their own records have the known errors."], "members": [{"member": "HCOOH", "note": "1s of C in HCOOH, bonded to H and 2 O; its own record has a doubt. Its energy was slow to settle, probably as electrons drifted into a level that the hole pulls down, so every functional's value may include some or all of that transfer. Its values, but for PBEsol's, are from a second start, which stops sooner, with less transfer of electrons, and where a transfer is real the first may be the better.", "HSE06": 295.37, "PBEsol": 294.77}, {"member": "AcOH", "note": "1s of C in AcOH, bonded to 2 O and C; its own record has a doubt. Its energy was slow to settle, probably as electrons drifted into a level that the hole pulls down, so every functional's value may include some or all of that transfer. Its values, but for PBEsol's, are from a second start, which stops sooner, with less transfer of electrons, and where a transfer is real the first may be the better.", "HSE06": 295.46, "PBEsol": 294.91}, {"member": "EtCOOH", "note": "1s of C in EtCOOH, bonded to 2 O and C; its own record has a doubt. Its energy was slow to settle, probably as electrons drifted into a level that the hole pulls down, so every functional's value may include some or all of that transfer. Its values, but for PBEsol's, are from a second start, which stops sooner, with less transfer of electrons, and where a transfer is real the first may be the better.", "HSE06": 295.24}, {"member": "tBuCOOH", "note": "1s of C in tBuCOOH, bonded to 2 O and C; its own record has a doubt. Its energy was slow to settle, probably as electrons drifted into a level that the hole pulls down, so every functional's value may include some or all of that transfer. Its values, but for PBEsol's, are from a second start, which stops sooner, with less transfer of electrons, and where a transfer is real the first may be the better.", "HSE06": 295.06, "PBEsol": 294.48}, {"member": "CF3COOH", "note": "1s of C in CF3COOH (which has no bond to the surface), bonded to 2 O and C; its own record has a doubt; its sort is unchecked against measurements. Its energy was slow to settle, probably as electrons drifted into a level that the hole pulls down, so every functional's value may include some or all of that transfer. Its values, but for PBEsol's, are from a second start, which stops sooner, with less transfer of electrons, and where a transfer is real the first may be the better.", "HSE06": 294.99, "PBEsol": 294.41}]}, {"quantity": "shift from the substrate's own line, of a surface atom that the species has changed, in eV", "methods_and_checks": ["Plane-wave PAW DFT in VASP 6.6.1, as the difference of total energies with and without a core hole, corrected on a surface for the hole's periodic images. Each functional takes the same structure, which r²SCAN+rVV10 in our DFT code relaxed, mostly from a learned potential's proposal. Each element's binding energies are tied to one measured line, so the functionals' agreement on their size shows little, and it's their changes between members that test them. The runs have a frozen core, and on our test molecules r²SCAN's 2p shifts of Al, Si, P and S were on average 6 to 7% larger than all-electron PySCF's, by up to 0.6 eV, and some metals' were off by as large a share or more. A small shift whose initial- and final-state parts nearly cancel can be off by a larger one. A member with unlike atoms of an element gives the sort that its note names. Unless the quantity names an element, that atom can be of another element from one member to the next, as the one that binds comes first. Outside metals each face has its own zero, its vacuum level, so a change of binding energy between faces includes that of their potentials, and spectra wouldn't show it as it stands. Members can differ in their site and coverage, and their own records have the known errors."], "members": [{"member": "HCOOH", "note": "2p3/2 of surface Al bonded to 5 O, and to O of the species", "r²SCAN": 0.91, "HSE06": 0.92, "PBEsol": 0.87}, {"member": "AcOH", "note": "2p3/2 of surface Al bonded to 5 O, and to O of the species", "r²SCAN": 0.7, "HSE06": 0.72, "PBEsol": 0.67}, {"member": "EtCOOH", "note": "2p3/2 of surface Al bonded to 5 O, and to O of the species", "r²SCAN": 0.68, "HSE06": 0.7, "PBEsol": 0.65}, {"member": "tBuCOOH", "note": "2p3/2 of surface Al bonded to 5 O, and to O of the species", "r²SCAN": 0.81, "HSE06": 0.84, "PBEsol": 0.77}], "agreement": {"margin": 0.1, "all methods": {"on_each_member's_sign": {"agree": 4, "disagree": 0}, "on_each_pair's_order": {"agree": 3, "disagree": 0, "too_close_to_tell": 3}}, "HSE06 against r²SCAN": {"on_each_member's_sign": {"agree": 4, "disagree": 0}, "on_each_pair's_order": {"agree": 4, "disagree": 0, "too_close_to_tell": 2}, "mean_difference": 0.02, "mean_absolute_difference_as_percent_of_the_mean_size": 2.6, "mean_absolute_difference_in_changes_between_members_as_percent_of_their_mean_size": 7.5}, "PBEsol against r²SCAN": {"on_each_member's_sign": {"agree": 4, "disagree": 0}, "on_each_pair's_order": {"agree": 3, "disagree": 0, "too_close_to_tell": 3}, "mean_difference": -0.035, "mean_absolute_difference_as_percent_of_the_mean_size": 4.5, "mean_absolute_difference_in_changes_between_members_as_percent_of_their_mean_size": 5.0}}}]}